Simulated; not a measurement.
{"material": "amorphous In₇₀Sn₁₈W₁₂ oxide", "family": "amorphous oxide semiconductors", "design": {"base": "In", "second": "W", "second_percent": 12, "third": "Sn", "third_percent": 18, "fourth": null, "fourth_percent": 0}, "nominal_atomic_percent": {"In": 25.27, "O": 63.9, "Sn": 6.5, "W": 4.33}, "method": "One cell of this glass, which learned potentials quenched from the melt and DFT then relaxed. One cell's values scatter about the glass's. Springs kept the hot anions from pairing. So fast a quench leaves more disorder than a real glass has, and the composition may really crystallise or unmix. VASP then calculated the cells in r²SCAN+rVV10 at one k-point, without spin. A cell counts as relaxed if no force is over 0.15 eV/Å. A learned potential proposes how the ions follow a strain or a field, and directions in which it slides are pinned. That can leave one cell's modulus a fifth too high. The moduli are Voigt's averages, an upper bound. Neighbours are counted within 1.32 times the cation's usual distance to its three nearest anions, and their means are over the cations. The mean bond length averages each kind of bond's median. The formation energy is from the elements' crystals and molecules, whose runs had their own cutoff and k-meshes, with no correction. The electrons' responses are plain r²SCAN's. ε∞ is from our DFT code, by perturbation theory on a 3×3×3 mesh, with the cells as VASP had relaxed them. The ions' part of κ is VASP's, with Born charges from a finite field at one k-point. The spectrum is VASP's, of independent electrons on a 3×3×3 mesh, with the empty bands raised by HSE06's shift. Tauc's line is fitted where α is 30,000 to 200,000 per cm, and no gap is given where it ends well below the cells' lowest transitions. The index is at 633 nm, from our DFT code's ε∞, with that spectrum's dispersion.", "check_against_measurements": {"summary": "Against measurements on dense films and bulk glasses of oxides and oxynitrides, this method's mean error, and its root-mean-square error in a change, were: density 1% low and 5% (45 cases); Young's modulus 18% low and 21% (29 cases); index 1% high and 3% (34 cases); dielectric constant κ 3% low and 37% (76 cases); Tauc gap 13% low and 23% (31 cases, and 1 with no value). Over amorphous materials of all sorts, they were 1% high and 2% for 50 bond lengths, and 1% high and 13% for 53 coordination numbers. No formation energy or thermal conductivity was compared. Those cases had ε∞ from VASP's finite field at one k-point, so the index and κ with our DFT code's ε∞ haven't been compared with measurements.", "properties": {"density": {"bar": "met", "least_change_taken_as_resolved": "12%"}, "Young's modulus": {"bar": "missed, with an error in a change of 21% (23% among films), against a bar of 11% and 64% for predicting no change", "least_change_taken_as_resolved": "26%"}, "refractive index": {"bar": "missed, with an error in a change of 4.1% among films, against a bar of 3.5% and 19% for predicting no change", "least_change_taken_as_resolved": "7%"}, "dielectric constant κ": {"bar": "missed, with an error in a change of 37% (45% among films), against a bar of 15% and 90% for predicting no change", "least_change_taken_as_resolved": "57%"}, "mean bond length": {"bar": "missed, with an error in a change of 2.7% among films, against a bar of 2% and 22% for predicting no change", "least_change_taken_as_resolved": "4%"}, "mean coordination number": {"bar": "missed, with an error in a change of 13% (15% among films), against a bar of 10% and 69% for predicting no change", "least_change_taken_as_resolved": "17%"}}}, "atoms_in_the_cell": {"In": 26, "O": 66, "Sn": 6, "W": 5}, "density_g_per_cm3": 6.918, "youngs_modulus_gpa": 105.106, "mean_coordination": 5.703, "mean_bond_length_angstrom": 2.107, "formation_energy_ev_per_atom": -1.87, "static_dielectric_constant": 15.649, "refractive_index": 2.149, "tauc_gap_ev": 2.987, "bulk_modulus_gpa": 99.343, "shear_modulus_gpa": 39.703, "electronic_dielectric_constant": 4.392, "hse06_gap_between_levels_at_gamma_ev": 2.928, "failures": [], "structure_from_the_learned_potential": {"cubic_cell_side_angstrom": 11.131, "positions_angstrom": {"In": [[2.025, 9.988, 3.046], [7.526, 7.83, 9.815], [0.613, 4.834, 2.031], [3.415, 4.365, 6.621], [4.283, 0.687, 0.532], [6.397, 9.184, 1.502], [4.349, 6.123, 10.017], [10.008, 10.336, 10.531], [0.774, 2.865, 5.482], [1.164, 1.567, 0.463], [0.3, 10.431, 5.936], [9.521, 4.749, 5.259], [2.416, 9.302, 10.972], [4.52, 2.989, 9.34], [1.242, 4.223, 9.091], [6.131, 5.258, 4.497], [7.033, 0.366, 10.05], [3.849, 6.973, 2.209], [4.686, 10.146, 8.14], [9.128, 9.857, 3.606], [6.327, 0.825, 3.187], [6.072, 3.488, 1.072], [5.526, 7.333, 7.119], [3.449, 3.53, 2.843], [7.792, 6.27, 2.039], [1.691, 0.968, 8.626]], "O": [[0.731, 6.168, 8.387], [8.364, 5.694, 6.777], [8.98, 3.597, 9.322], [3.016, 0.004, 7.315], [0.297, 2.385, 9.552], [3.308, 4.673, 8.767], [8.762, 6.149, 9.623], [7.615, 4.747, 0.537], [5.798, 1.962, 10.645], [6.794, 3.354, 5.526], [9.022, 0.831, 9.675], [1.672, 3.015, 1.879], [4.455, 2.422, 7.107], [4.694, 9.019, 6.213], [1.246, 8.621, 1.463], [8.078, 5.295, 3.835], [3.121, 3.038, 4.866], [1.558, 8.653, 9.13], [4.331, 9.101, 2.175], [2.688, 8.089, 3.939], [11.014, 0.488, 7.563], [8.496, 0.636, 3.437], [10.367, 1.242, 1.46], [6.603, 7.363, 0.65], [3.664, 10.794, 4.203], [10.072, 2.634, 4.138], [0.177, 6.821, 2.835], [10.488, 8.21, 10.783], [10.267, 3.386, 6.76], [6.044, 0.62, 8.172], [1.143, 8.552, 6.48], [4.097, 10.259, 10.195], [2.503, 5.505, 2.951], [5.458, 7.171, 3.635], [3.581, 7.313, 8.223], [1.481, 0.942, 5.198], [2.436, 0.027, 1.352], [5.094, 5.515, 6.22], [7.243, 7.743, 5.775], [7.959, 9.684, 10.669], [10.036, 9.864, 1.542], [5.64, 1.01, 5.343], [3.345, 7.299, 0.199], [0.395, 4.786, 10.963], [8.833, 8.083, 2.6], [0.147, 9.914, 3.949], [9.363, 9.466, 5.705], [8.176, 1.575, 7.011], [6.43, 3.373, 8.195], [6.163, 6.161, 8.894], [1.813, 3.046, 7.342], [2.926, 1.826, 10.195], [9.035, 8.184, 8.057], [4.585, 4.344, 11.039], [6.129, 8.746, 8.569], [9.843, 3.793, 1.718], [10.307, 6.863, 5.518], [0.867, 10.94, 10.339], [6.278, 0.028, 1.086], [4.759, 1.963, 2.237], [6.601, 9.864, 3.579], [9.712, 6.355, 1.106], [5.232, 4.671, 2.692], [7.537, 2.52, 2.289], [2.23, 6.145, 6.19], [0.407, 4.703, 4.424]], "Sn": [[9.811, 2.025, 8.243], [3.49, 1.103, 5.64], [9.507, 4.798, 10.944], [7.689, 4.913, 8.451], [4.799, 9.037, 4.245], [1.337, 6.621, 4.478]], "W": [[8.926, 7.789, 6.358], [9.338, 2.184, 2.577], [1.789, 7.484, 7.809], [6.469, 2.071, 6.732], [10.555, 8.081, 1.44]]}}, "structure_relaxed_by_dft": {"cubic_cell_side_angstrom": 11.084, "positions_angstrom": {"In": [[2.004, 9.954, 3.03], [7.489, 7.773, 9.797], [0.593, 4.84, 2.041], [3.411, 4.344, 6.595], [4.285, 0.641, 0.561], [6.497, 9.123, 1.537], [4.35, 6.09, 10.005], [9.964, 10.309, 10.502], [0.783, 2.867, 5.454], [1.172, 1.568, 0.475], [0.311, 10.38, 5.908], [9.48, 4.724, 5.233], [2.392, 9.247, 10.906], [4.488, 2.96, 9.31], [1.241, 4.206, 9.058], [6.13, 5.244, 4.497], [6.985, 0.318, 10.005], [3.874, 6.95, 2.174], [4.653, 10.09, 8.087], [9.062, 9.79, 3.617], [6.303, 0.837, 3.197], [6.04, 3.445, 1.063], [5.508, 7.302, 7.103], [3.435, 3.551, 2.811], [7.693, 6.208, 1.996], [1.692, 0.945, 8.601]], "O": [[0.726, 6.14, 8.343], [8.307, 5.668, 6.736], [8.94, 3.56, 9.29], [2.986, 11.077, 7.262], [0.291, 2.372, 9.532], [3.304, 4.651, 8.738], [8.756, 6.12, 9.576], [7.557, 4.707, 0.475], [5.775, 1.928, 10.593], [6.796, 3.343, 5.498], [8.96, 0.808, 9.622], [1.647, 3.016, 1.893], [4.437, 2.407, 7.072], [4.65, 8.973, 6.187], [1.234, 8.581, 1.446], [8.064, 5.28, 3.801], [3.104, 3.04, 4.83], [1.547, 8.67, 9.03], [4.378, 9.072, 2.139], [2.696, 8.075, 3.905], [10.974, 0.477, 7.533], [8.485, 0.638, 3.435], [10.318, 1.231, 1.419], [6.469, 7.292, 0.615], [3.661, 10.763, 4.163], [10.06, 2.637, 4.123], [0.109, 6.839, 2.855], [10.442, 8.169, 10.718], [10.234, 3.388, 6.749], [6.025, 0.605, 8.117], [1.159, 8.486, 6.379], [4.072, 10.217, 10.133], [2.49, 5.523, 2.924], [5.464, 7.143, 3.625], [3.575, 7.284, 8.199], [1.462, 0.936, 5.139], [2.43, 0.036, 1.36], [5.087, 5.487, 6.209], [7.2, 7.717, 5.76], [7.927, 9.613, 10.677], [9.999, 9.837, 1.559], [5.616, 1.01, 5.321], [3.29, 7.261, 0.185], [0.407, 4.79, 10.922], [8.625, 8.104, 2.478], [0.133, 9.831, 3.932], [9.312, 9.451, 5.709], [8.169, 1.567, 6.973], [6.401, 3.346, 8.174], [6.137, 6.115, 8.87], [1.814, 3.012, 7.318], [2.912, 1.806, 10.168], [9.001, 8.152, 8.056], [4.514, 4.305, 11.04], [6.129, 8.728, 8.54], [9.793, 3.782, 1.701], [10.26, 6.841, 5.507], [0.863, 10.883, 10.311], [6.284, 0.024, 1.121], [4.733, 1.969, 2.235], [6.595, 9.841, 3.625], [9.638, 6.327, 1.111], [5.236, 4.679, 2.675], [7.511, 2.522, 2.29], [2.253, 6.124, 6.156], [0.418, 4.713, 4.403]], "Sn": [[9.778, 2.007, 8.211], [3.469, 1.105, 5.6], [9.471, 4.764, 10.9], [7.667, 4.883, 8.419], [4.786, 9.005, 4.218], [1.323, 6.647, 4.471]], "W": [[8.884, 7.763, 6.353], [9.31, 2.167, 2.57], [1.792, 7.449, 7.754], [6.452, 2.053, 6.712], [10.49, 8.056, 1.423]]}}, "run_times": ["melt and quench on the learned potential PET-MAD-S 1.6, 6 runs (98 to 103 atoms): 5,895 to 16,705 s each on 4 vCPUs (AMD EPYC, Intel Xeon).", "r²SCAN response to a field in our DFT code, 4 runs (98 to 103 atoms): 28 to 33 s each on one H100."]}